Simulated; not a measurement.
{"formula": "PtInGe", "space_group": "R-3m", "property": "Bader charges", "method": {"name": "r²SCAN, with Bader's analysis of the density", "program": "our DFT code", "known_error": "In our tests on over 100 crystals, our DFT code's and VASP's mean charges of an element differed by 0.01 e in the median, and by about 0.3 e at most, in perchlorates, where our DFT code's match a calculation with all the electrons."}, "notes": ["A Bader charge is not an oxidation state: in a salt it's usually smaller, and in an alloy it also counts how the atoms share the space.", "Our own script averages the atoms' charges, and gives any maximum of the density on a bond between two like atoms of a non-metal or metalloid to those atoms.", "Electrons between the atoms, as in an electride, count as an atom's unless the density has a maximum there.", "The values leave out spin–orbit coupling."], "caution": "The crystal's structure or ground state is in some doubt; see the notes after the results.", "structure": {"cell": {"a": 4.369, "c": 21.706}, "sites": [["Pt", "6c", 0, 0, 0.2413], ["In", "6c", 0, 0, 0.374], ["Ge", "6c", 0, 0, 0.1244]], "relaxed_in": "r²SCAN", "starting_structure": "a calculated one from the Alexandria database"}, "values": {"mean_charges_e": {"Pt": -1.15, "In": 0.68, "Ge": 0.48}, "mean_basin_volumes_Å3": {"Pt": 23.6, "In": 19.2, "Ge": 17.0}}, "ground_state": {"method": "r²SCAN", "program": "our DFT code", "energy_above_hull_meV_per_atom": 38, "magnetic_order": "none"}, "notes_on_the_results": {"notes": ["The remaining notes are on the crystal's structure and ground state.", "Another structure of this formula, one from Alexandria in space group P4/nmm, lies 13 meV per atom below the crystal."]}, "run_times": {"this_property": ["Our DFT code, r²SCAN single point with Bader charges (6 atoms, 864 k-points): 17 s on 4 vCPUs (AMD EPYC)."]}}